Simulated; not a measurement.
{"formula": "PbCdInCl5", "space_group": "C2/c", "property": "electric field gradients and quadrupole couplings", "method": {"name": "r²SCAN+rVV10", "program": "dft", "known_error": "In our tests on 74 crystals, 83 quadrupole couplings of various elements lay typically 10% from the measured ones, and within 25% four times in five, though small ones can be far off."}, "notes": ["The gradients are for atoms at rest. Vzz is the tensor's principal value of largest size. A coupling is the size of eQVzz/h, for the isotope's tabulated quadrupole moment Q (Stone, IAEA, INDC(NDS)-0833, 2021). A site's number counts its element's sites in the structure's order.", "Spin–orbit coupling is left out, which can move the gradients at and beside Pb and In. In our tests it moved some heavy elements' by next to nothing, and Bi's in Bi₂Se₃ by over half.", "We haven't compared a gradient at Pb with measurement, so the known error doesn't cover it.", "The remaining notes are on the crystal's structure and ground state.", "Without spin–orbit coupling, the gap in r²SCAN+rVV10 of a halide of Tl or Pb is typically about 10% too narrow.", "With spin–orbit coupling a gap in r²SCAN+rVV10 is usually too narrow, so it needn't be nearer the real one than the gap without."], "structure": {"cell": {"a": 8.947, "b": 12.307, "c": 9.785, "beta": 111.81}, "sites": [["Pb", "4a", 0, 0, 0], ["Cd", "4e", 0, 0.3242, 0.25], ["In", "4e", 0, 0.6533, 0.25], ["Cl", "4e", 0, 0.8877, 0.25], ["Cl", "8f", 0.1382, 0.2082, 0.1258], ["Cl", "8f", 0.1796, 0.4264, 0.4674]], "relaxed_in": "r²SCAN+rVV10", "starting_structure": "a calculated one from the Alexandria database"}, "values": {"sites": {"Pb": {"Vzz_1e21_V_per_m2": -12.2, "asymmetry": 0.32}, "Cd": {"Vzz_1e21_V_per_m2": -4.88, "asymmetry": 0.23}, "In": {"Vzz_1e21_V_per_m2": 6.81, "asymmetry": 0.45, "isotope": "115In", "quadrupole_coupling_size_MHz": 127, "highest_NQR_line_MHz": 20.8}, "Cl1": {"Vzz_1e21_V_per_m2": -7.18, "asymmetry": 0.05, "Vzz_axis": "at 85° to its shortest bond (to Pb)", "isotope": "35Cl", "quadrupole_coupling_size_MHz": 14.2, "highest_NQR_line_MHz": 7.1}, "Cl2": {"Vzz_1e21_V_per_m2": 8.87, "asymmetry": 0.54, "Vzz_axis": "towards a neighbouring Cd", "isotope": "35Cl", "quadrupole_coupling_size_MHz": 17.5, "highest_NQR_line_MHz": 9.18}, "Cl3": {"Vzz_1e21_V_per_m2": 9.82, "asymmetry": 0.49, "Vzz_axis": "towards a neighbouring Cd", "isotope": "35Cl", "quadrupole_coupling_size_MHz": 19.4, "highest_NQR_line_MHz": 10.1}}}, "ground_state": {"method": "r²SCAN+rVV10", "program": "dft", "energy_above_hull_meV_per_atom": 99, "magnetic_order": "none"}, "notes_on_the_results": {"notes": ["By Löwdin's projections, Cl1's p orbital along the axis of Vzz holds 1.94 electrons, and the two across it 1.76 each on average; Cl2's p orbital along the axis of Vzz holds 1.79 electrons, and the two across it 1.89 each on average; Cl3's p orbital along the axis of Vzz holds 1.78 electrons, and the two across it 1.90 each on average. These counts move charge from anions to cations, so they compare only between sites with like neighbours, and to about 0.03 electron. In our tests an imbalance of under 0.2 electron followed the gradient poorly."]}, "run_times": {"this_property": ["r²SCAN+rVV10 single point with electric field gradients (16 atoms, 84 k-points): 21 s on 16 vCPUs (Intel Xeon).", "r²SCAN+rVV10 single point (16 atoms, 84 k-points): 23 s on 16 vCPUs (Intel Xeon).", "Together these used 12 vCPU-minutes."]}}